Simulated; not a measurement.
{"formula": "Ti3CrB4", "space_group": "Pmmm", "property": "magnetocrystalline anisotropy and orbital moments", "method": {"name": "r²SCAN with spin–orbit coupling, in the projected form, by second variation, summed by tetrahedra", "program": "dft", "known_error": "On 20 ferromagnetic metals in our tests, given their measured structures and orders, it had the measured easy direction for 16 and the anisotropy constant within a factor of two for 10, but another order can reverse its sign. r²SCAN has no unique form for spins that can tilt. On 60 random magnets with small cells, in the DFT code but with smearing, older PAW data and coarser k-meshes, the spin–orbit part in its multicollinear form, which we trust less, differed from the projected form's by a median of 21%, and had the other sign for 6. In the projected form, second variation came within 10% of self-consistent runs for 56 of the 58 of those that had both."}, "notes": ["The anisotropy is for 0 K, and includes the dipolar energy. We haven't tested the orbital moments against measurements.", "An element's sites are numbered as they come in the structure.", "The remaining notes are on the crystal's structure and ground state.", "r²SCAN puts the magnetic metals Cr, Fe and Co too low in energy beside many of their compounds, so one that has been made can seem unstable, most of all where that element is among its competing phases.", "r²SCAN can give a metal moments that are too large, or that the real one lacks, and can choose the wrong order."], "caution": "The crystal's structure or ground state is in some doubt; see the notes after the results.", "values": {"anisotropy_constant_MJ_per_m3": 0.0099, "anisotropy_energy_meV_per_magnetic_atom": 0.005, "easy_axis": "a", "hard_axis": "c", "direction_is_clear_of_the_k_point_error": true, "spin_magnetisation_T": 0.18, "orbital_moments_μB": {"spins along a": {"Cr": -0.013}, "spins along b": {"Cr": -0.011}}}, "structure": {"cell": {"a": 3.028, "b": 3.202, "c": 8.275}, "sites": [["Ti", "1a", 0, 0, 0], ["Ti", "2s", 0.5, 0, 0.3137], ["Cr", "1g", 0, 0.5, 0.5], ["B", "2r", 0, 0.5, 0.2162], ["B", "2t", 0.5, 0.5, 0.1064]], "relaxed_in": "r²SCAN", "starting_structure": "a calculated one, made by putting other elements into a structure from the Materials Project or the Crystallography Open Database and relaxing it with the learned potential PET-OMat"}, "ground_state": {"method": "r²SCAN", "program": "dft", "energy_above_hull_meV_per_atom": 42, "magnetic_order": "ferromagnetic", "kind_of_order_is_decided_in_this_method": false}, "notes_on_the_results": {"notes": ["Spin–orbit coupling is added to the collinear state by second variation. In r²SCAN the spin moments within atomic spheres are Ti2 −0.21, Cr 1.69 μB.", "The easiest direction is a. Spins along b cost 0.0050 meV per magnetic atom more, and along c, the hardest, 0.0107. The barrier between the first two is K = 0.0099 MJ/m³, to within about 0.0043 from the k-points and how they are summed.", "In meV per magnetic atom, the energy along b less that along a is made of +0.0001 from spin–orbit coupling in second variation with smearing, +0.0005 from removing the smearing and +0.0044 from the dipolar fields between the atoms (without a sample's shape). Half the change in each element's spin–orbit energy is Ti −0.0002, Cr +0.0003, B +0.0000. That splits what two elements cause together equally between them, and would add up to the first part if second order were exact. The shares leave out what removing the smearing adds, so they are at best a rough guide to which element causes the anisotropy.", "Orbital moments are means over a site's atoms, projected on orthogonalised (Löwdin) atomic orbitals, in second variation, and positive where parallel to the atom's spin.", "The anisotropy field 2|K|/M would be 0.135 T and the hardness 0.61, but no field, magnetic hardness or energy product is given as a value where μ₀M is under 0.2 T.", "The dipolar part is summed over the spin density of the run without spin–orbit coupling. It leaves out each atom's field on itself, taking an atom to be all the points that lie nearest to it. With touching spheres as the atoms, it would be +0.0047 meV per magnetic atom, in place of +0.0044.", "In its projected form, r²SCAN sees the spin density only along the direction that is being tested, so a tilt of the spins away from that direction has no exchange field.", "The finest k-mesh has 3,456 points. The directions' energies are summed on it by tetrahedra, which have no smearing but converge more slowly with the k-mesh. The density, the spin and orbital moments and the elements' shares have a Gaussian smearing of 0.1 eV. The PAW data and the cutoff, of 528 eV, are the defaults of the DFT code.", "The remaining notes are on the crystal's structure and ground state.", "The magnetic order is undecided, since the lowest states are too close to rank with confidence."]}, "run_times": {"this_property": ["r²SCAN single point (8 atoms, 432 k-points, spin-polarised): 19 s on 4 vCPUs (Intel Xeon).", "NumPy and SciPy, dipolar sum over the spin density: 4 s on 4 vCPUs (Intel Xeon).", "r²SCAN single point with force-theorem magnetic anisotropy, continued from the converged state (8 atoms, 432 k-points, 3,456-point k-mesh for the non-self-consistent bands, spin-polarised): 2.3 min on 4 vCPUs (Intel Xeon).", "Together these used 11 vCPU-minutes."]}}